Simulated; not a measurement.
{"formula": "BaSrIrCu", "space_group": "R3m", "property": "optical response and colour of a metal", "method": {"name": "r²SCAN+rVV10", "program": "dft", "known_error": "In our tests on 21 metals, its reflectance near 633 nm missed the measured one by 4 percentage points in the median, but by 19 to 28 in copper, TiN and AuAl₂, and in an earlier test by 38 in VN."}, "notes": ["The spectrum is that of independent particles, without local fields or spin–orbit coupling. The free electrons' damping isn't calculated, but taken as 0.1 eV. The transitions between bands are smeared by 0.1 eV, and their lifetimes, which would smooth peaks and dips, are left out.", "A reflectance is a flat surface's at normal incidence, and the colour is that of its mirror reflection in daylight. They and ε are means over polarisations. The film is free-standing and has that mean ε, and the sunlight is AM1.5G. The sphere is far smaller than the wavelength, and a value for a range is a mean over photon energy. The dip is the lowest clear local minimum from 390 to 750 nm, and its place is only rough.", "r²SCAN+rVV10 puts the filled d bands of Cu too high, so any transitions from them begin too low, in a true metal by some tenths of an eV. Local fields would change ε most for light polarised perpendicular to its layers.", "The lowest plasmon is taken as the first energy at which ε₁ rises through zero with an ε₂ under 2, or under 5 if that zero is sharp. The strongest peak of energy loss can lie far higher. Over 8 eV ε₁ often grazes zero, so the plasmon can be many eV wide, and another zero could have counted. Its energy hasn't been tested against measurement."], "values": {"unscreened_plasma_energy_of_free_electrons_eV": 2.1, "least_unscreened_plasma_energy_over_polarisations_eV": 1.85, "polarisation_of_plasmon_and_onset": "along c", "lowest_plasmon_eV": 8.86, "interband_onset_eV": null, "reflectance_percent": {"450 nm": 45, "550 nm": 39, "633 nm": 40, "650 nm": 41}, "permittivity_at_633_nm": {"ε1": 1.5, "ε2": 12}, "dip_in_reflectance": {"wavelength_nm": 560, "reflectance_percent": 39}, "interband_ε2": {"0.5 eV": 30, "0.75 eV": 53, "1 eV": 30, "1.25 eV": 16, "1.5 eV": 13, "2 eV": 12, "3 eV": 9.3, "5 eV": 3.3}, "colour_CIELAB": {"L*": 69, "a*": 2, "b*": -5, "C*": 6}, "sunlight_absorbed_by_an_opaque_piece_percent": 50, "daylight_through_a_10_nm_film_percent": 38, "width_of_hyperbolic_range_eV": 0.0, "absorption_of_a_small_sphere_in_water_um2_per_um3": {"400 to 700 nm": 21, "700 to 1350 nm": 10}, "mean_interband_ε2_from_800_to_2500_nm": 29}, "structure": {"cell": {"a": 4.301, "c": 24.176}, "sites": [["Ba", "3a", 0, 0, 0], ["Sr", "3a", 0, 0, 0.1642], ["Ir", "3a", 0, 0, 0.7509], ["Cu", "3a", 0, 0, 0.4196]], "relaxed_in": "r²SCAN+rVV10", "starting_structure": "a calculated one from the Alexandria database"}, "ground_state": {"method": "r²SCAN+rVV10", "program": "dft", "energy_above_hull_meV_per_atom": 27, "magnetic_order": "none"}, "notes_on_the_results": {"notes": ["The free electrons' plasma energy is 2.10 eV (1.8 across c and 2.5 along c). The plasmon is given for light polarised along c, where the crystal conducts best. That polarisation's ε₁ first rises through zero at 0.42 eV, but with an ε₂ of 30 that is too damped to count as a plasmon. The lowest zero that is sharp, or has little loss, is the plasmon at 8.86 eV. By axis, the lowest plasmons are: 6.74 eV (a zero at 0.22 eV is too damped) across c and none under 8 eV (a zero at 0.42 eV is too damped) along c.", "Up to 8 eV, the mean ε₂ of the transitions between bands has a local peak of 53 at 0.8 eV. For light polarised along c, the ε₂ of the transitions between bands is already over 1 at 0.3 eV, the lowest energy that is looked at, so no onset is given. A clear window, in which it stays under 1 just above the plasmon, is looked for only where the plasmon lies under 5 eV.", "At 633 nm, by axis, ε is 2.0 + 15i across c and 0.52 + 4.1i along c. Depending on the polarisation, it reflects 47% across c and 25% along c, a contrast of 22 points.", "Between 0.5 and 5 eV, a small sphere of it in water absorbs with its most prominent peak at 1.84 eV, where its cross-section for each volume is 19 μm² per μm³ and ε is −1.2 + 4.7i for the polarisation that absorbs most. By 5 eV that cross-section has risen further, to 135. The sphere's plasmon needs ε₁ near −3.5 and a small ε₂.", "From 2.18 eV to 3.89 eV, ε₁ is negative for one polarisation and positive for another, and that is the widest of several such stretches. But to count as hyperbolic it has to be larger in size than ε₂ in both, and no such range is 0.05 eV wide. Within that stretch it comes nearest at 3.28 eV, where ε is −2.3 + 7.9i across c and 1.8 + 6.3i along c."]}, "run_times": {"this_property": ["r²SCAN+rVV10 single point with independent-particle optics (4 atoms, 500 k-points, 80 bands, k·p interpolation between the k-points): 35 s on 4 vCPUs (AMD EPYC)."]}}